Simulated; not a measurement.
{"formula": "CuZnSe2", "space_group": "P3m1", "property": "optical response and colour of a metal", "method": {"name": "r²SCAN", "program": "dft", "known_error": "In our tests on 21 metals, its reflectance near 633 nm missed the measured one by 4 percentage points in the median, but by 19 to 28 in copper, TiN and AuAl₂, and in an earlier test by 38 in VN."}, "notes": ["The spectrum is that of independent particles, without local fields or spin–orbit coupling. The free electrons' damping isn't calculated, but taken as 0.1 eV. The transitions between bands are smeared by 0.1 eV, and their lifetimes, which would smooth peaks and dips, are left out.", "A reflectance is a flat surface's at normal incidence, and the colour is that of its mirror reflection in daylight. They and ε are means over polarisations. The film is free-standing and has that mean ε, and the sunlight is AM1.5G. The sphere is far smaller than the wavelength, and a value for a range is a mean over photon energy. The dip is the lowest clear local minimum from 390 to 750 nm, and its place is only rough.", "r²SCAN puts the filled d bands of Cu too high, so any transitions from them begin too low, in a true metal by some tenths of an eV.", "The lowest plasmon is taken as the first energy at which ε₁ rises through zero with an ε₂ under 2, or under 5 if that zero is sharp. The strongest peak of energy loss can lie far higher."], "caution": "The crystal's structure or ground state is in some doubt; see the notes after the results.", "values": {"unscreened_plasma_energy_of_free_electrons_eV": 3.28, "least_unscreened_plasma_energy_over_polarisations_eV": 2.72, "polarisation_of_plasmon_and_onset": "across c", "lowest_plasmon_eV": 1.9, "interband_onset_eV": null, "width_of_clear_window_above_plasmon_eV": 0.1, "reflectance_percent": {"450 nm": 12, "550 nm": 6, "633 nm": 6, "650 nm": 11}, "permittivity_at_633_nm": {"ε1": 1.0, "ε2": 0.91}, "dip_in_reflectance": {"wavelength_nm": 630, "reflectance_percent": 6}, "interband_ε2": {"0.5 eV": 15, "0.75 eV": 18, "1 eV": 18, "1.25 eV": 7.1, "1.5 eV": 2.0, "2 eV": 0.93, "3 eV": 0.8, "5 eV": 7.7}, "colour_CIELAB": {"L*": 32, "a*": 8, "b*": -14, "C*": 16}, "sunlight_absorbed_by_an_opaque_piece_percent": 57, "daylight_through_a_10_nm_film_percent": 89, "width_of_hyperbolic_range_eV": 0.04, "absorption_of_a_small_sphere_in_water_um2_per_um3": {"400 to 700 nm": 7.3, "700 to 1350 nm": 31}, "mean_interband_ε2_from_800_to_2500_nm": 13}, "structure": {"cell": {"a": 3.887, "c": 6.551}, "sites": [["Cu", "1a", 0, 0, 0], ["Zn", "1b", "1/3", "2/3", 0.494], ["Se", "1a", 0, 0, 0.6332], ["Se", "1b", "1/3", "2/3", 0.1212]], "relaxed_in": "r²SCAN", "starting_structure": "a calculated one from the Alexandria database"}, "ground_state": {"method": "r²SCAN", "program": "dft", "energy_above_hull_meV_per_atom": 50, "magnetic_order": "none"}, "notes_on_the_results": {"notes": ["The free electrons' plasma energy is 3.28 eV (3.5 across c and 2.7 along c). The plasmon is given for light polarised across c, where the crystal conducts best. With the transitions between bands, the lowest plasmon lies at 1.90 eV, where that polarisation's ε₁ rises through zero and ε₂, with the free electrons' part, is 0.75. By axis, the lowest plasmons are: 1.90 eV across c and 1.74 eV (a zero at 0.47 eV is too damped) along c.", "Up to 8 eV, the mean ε₂ of the transitions between bands has local peaks of 18 at 0.7 eV, 1.1 at 2.1 eV and 9.7 at 5.8 eV. For light polarised across c, the ε₂ of the transitions between bands is already over 1 at 0.3 eV, the lowest energy that is looked at, so no onset is given. But it falls under 1 higher up. Counting only energies below 5 eV, it stays there longest from 2.48 eV, and that stretch ends at 3.40 eV. It stays under 1 from the plasmon up to 2.00 eV, which is a clear window of 0.10 eV.", "At 633 nm, depending on the polarisation, it reflects 7% across c and 4% along c, a contrast of 3 points.", "Between 0.5 and 5 eV, a small sphere of it in water absorbs with its most prominent peak at 1.68 eV, where its cross-section for each volume is 107 μm² per μm³ and ε is −3.2 + 1.1i for the polarisation that absorbs most. The sphere's plasmon needs ε₁ near −3.5 and a small ε₂.", "From 7.38 eV to 7.67 eV, ε₁ is negative for one polarisation and positive for another, and that is the widest of several such stretches. But to count as hyperbolic it has to be larger in size than ε₂ in both, and no such range is 0.05 eV wide. Within that stretch it comes nearest at 7.43 eV, where ε is 0.38 + 6.9i across c and −0.55 + 8.6i along c.", "The remaining notes are on the crystal's structure and ground state.", "Another structure of this formula, one from Alexandria in space group R3m, lies 10 meV per atom below the crystal."]}, "run_times": {"this_property": ["r²SCAN single point with independent-particle optics (4 atoms, 847 k-points, 57 bands, k·p interpolation between the k-points): 47 s on 4 vCPUs (Intel Xeon)."]}}